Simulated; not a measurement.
{"formula": "BaPa(PO4)2", "space_group": "C2/c", "property": "electric field gradients and quadrupole couplings", "method": {"name": "r²SCAN", "program": "dft", "known_error": "In our tests on 74 crystals, none a known magnet or with a U, 83 quadrupole couplings lay typically 10% from the measured ones, but small ones can be far off, and in four salts with nearly degenerate d orbitals Fe's Mössbauer splittings were mostly 1.6 to 3 times too large."}, "notes": ["The gradients are for atoms at rest. Vzz is the tensor's principal value of largest size. A coupling is the size of eQVzz/h, for the isotope's tabulated quadrupole moment Q (Stone, IAEA, INDC(NDS)-0833, 2021). A site's number counts its element's sites in the structure's order.", "Spin–orbit coupling is left out, which can move the gradients at and beside Pa. In our tests it moved some heavy elements' by next to nothing, and Bi's in Bi₂Se₃ by over half.", "The gradients are those of the magnetic state, whose order, uneven filling of the orbitals or slight distortion can give a site a gradient or an asymmetry that the structure's symmetry forbids. Where it makes a site's atoms differ, the largest is given. An NQR line leaves out the hyperfine field of that order, which would split it.", "The remaining notes are on the crystal's structure and ground state.", "Few compounds of Pa have been made, so a missing competing phase is likelier than usual.", "A partly filled 5f shell has several states in r²SCAN, and a calculation can end in one that is up to 0.1 eV per atom above the lowest, with another gap and another ranking of the magnetic orders.", "r²SCAN puts the filled 5f levels of protactinium too high and the empty ones too low, so the real gap may be much wider than r²SCAN's, as it was by 1.5 to 2 eV in our tests of three dioxides.", "With spin–orbit coupling a gap in r²SCAN is usually too narrow, so it needn't be nearer the real one than the gap without.", "r²SCAN can choose the wrong magnetic order, or give one to a crystal that really has none."], "caution": "The crystal's structure or ground state is in some doubt; see the notes after the results.", "structure": {"cell": {"a": 12.696, "b": 5.417, "c": 9.562, "beta": 102.1}, "sites": [["Ba", "4c", 0.25, 0.25, 0], ["Pa", "4e", 0, 0.1837, 0.25], ["P", "8f", 0.09, 0.2623, 0.609], ["O", "8f", 0.0288, 0.1866, 0.9103], ["O", "8f", 0.1092, 0.4821, 0.1802], ["O", "8f", 0.1252, 0.2774, 0.4643], ["O", "8f", 0.1531, 0.0566, 0.7031]], "relaxed_in": "r²SCAN", "starting_structure": "a guess, made by putting other elements into another crystal's structure, and relaxing or resizing it with learned potentials"}, "values": {"sites": {"Ba": {"Vzz_1e21_V_per_m2": -9.06, "asymmetry": 0.28, "isotope": "137Ba", "quadrupole_coupling_size_MHz": 51.7, "highest_NQR_line_MHz": 26.2}, "Pa": {"Vzz_1e21_V_per_m2": null}, "P": {"Vzz_1e21_V_per_m2": -0.62, "asymmetry": 0.68}, "O1": {"Vzz_1e21_V_per_m2": 7.46, "asymmetry": 0.41, "Vzz_axis": "towards a neighbouring P", "isotope": "17O", "quadrupole_coupling_size_MHz": 4.62, "highest_NQR_line_MHz": 1.34}, "O2": {"Vzz_1e21_V_per_m2": 8.19, "asymmetry": 0.1, "Vzz_axis": "towards a neighbouring P", "isotope": "17O", "quadrupole_coupling_size_MHz": 5.07, "highest_NQR_line_MHz": 1.52}, "O3": {"Vzz_1e21_V_per_m2": 7.78, "asymmetry": 0.25, "Vzz_axis": "towards a neighbouring P", "isotope": "17O", "quadrupole_coupling_size_MHz": 4.82, "highest_NQR_line_MHz": 1.43}, "O4": {"Vzz_1e21_V_per_m2": 7.24, "asymmetry": 0.08, "Vzz_axis": "towards a neighbouring P", "isotope": "17O", "quadrupole_coupling_size_MHz": 4.48, "highest_NQR_line_MHz": 1.34}}}, "ground_state": {"method": "r²SCAN", "program": "dft", "energy_above_hull_meV_per_atom": 0, "magnetic_order": "antiferromagnetic", "kind_of_order_is_decided_in_this_method": false}, "notes_on_the_results": {"notes": ["In 10²¹ V/m², Vzz comes out as +28.1 (asymmetry 0.43) at Pa. That isn't given as a value, since the f shell may be partly filled, and this calculation can't be relied on for which of its orbitals are filled.", "By Löwdin's projections, O1's p orbital along the axis of Vzz holds 1.56 electrons, and the two across it 1.75 each on average; O2's p orbital along the axis of Vzz holds 1.53 electrons, and the two across it 1.74 each on average; O3's p orbital along the axis of Vzz holds 1.54 electrons, and the two across it 1.74 each on average. These counts move charge from anions to cations, so they compare only between sites with like neighbours, and to about 0.03 electron. In our tests such counts followed large changes of a gradient, but not always those of about 10%.", "The remaining notes are on the crystal's structure and ground state.", "The ground state's moments on protactinium are the spins alone, without the orbital moments that spin–orbit coupling brings. The real moments on protactinium, and their order, may be quite different, or they may vanish.", "The magnetic order is undecided, since the lowest states are too close to rank with confidence.", "The gap depends on the order: in r²SCAN and on the same k-points, another state, with a net moment of 1.0 μB per formula unit, has a gap that is 0.11 eV narrower."]}, "run_times": {"this_property": ["r²SCAN single point with electric field gradients (24 atoms, 120 k-points, spin-polarised): 2.6 min on 16 vCPUs (Intel Xeon).", "r²SCAN single point (24 atoms, 120 k-points, spin-polarised): 2.3 min on 16 vCPUs (Intel Xeon).", "Together these used 78 vCPU-minutes."]}}